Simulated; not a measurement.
{"formula": "HoReB4", "space_group": "Pbam", "property": "relaxed structure and formation energy", "method": {"name": "r²SCAN", "program": "our DFT code", "known_error": "On compounds of trivalent lanthanides with 4f in the core in our tests, it missed measured volumes by 1.5% and five formation enthalpies by 0.1 eV per atom on average. Its competing phases and elements may have used one too. Put on one zero, their energies agreed within 0.13 meV per atom in nine of ten, but about one magnetic run in fifty ended in another state."}, "notes": ["A learned potential took the relaxation's first steps, and DFT finished it. No distortion of lower symmetry was looked for, except any that an order of spins or orbitals brings, so the crystal may be unstable against one.", "The values with spin–orbit coupling rest on a further run, with no atom moved. All the others leave it out. In our tests on six compounds, our DFT code and VASP differed by 0.01 eV per atom on average in the coupling's effect on the formation energy. The coupling's change in the states at the Fermi level is from a coarse mesh of k-points, which in our tests left it up to 0.06 per eV per atom off.", "The hull is built from a list of measured and predicted phases of these elements, in the same method. Most of those were relaxed by a learned potential and then loosely by DFT, which in a few left the potential's cell as it was.", "The states at the Fermi level are averaged over about 0.1 eV.", "A label such as B1 counts that element's sites, in the structure's order.", "The formation energy is relative to hcp Ho (taken without spin, though weak 5d moments would lower it by about 20 meV per atom), hcp Re and α-rhombohedral B.", "Our list of phases has no other structure of this formula, so none was compared.", "Ho is calculated as trivalent, with its 4f electrons held in the core, so their moment and levels are left out. Its PAW file is pslibrary's, regenerated with an added f projector that was set by agreement with VASP.", "Holding 4f in the core leaves false steps in formation energy from one lanthanide to the next. The energy above the hull mostly cancels these steps. A frozen 4f shell overstates the lanthanides' contraction. In our r²SCAN tests against measured cells, insulators' volumes were typically 2% too large with Pr or Nd and 1 to 2% too small with Dy to Tm, against 0.5% too large with Y, La or Lu.", "Its values with spin–orbit coupling are our DFT code's without it, plus the changes that VASP finds in r²SCAN, since our DFT code can't add it with our PAW files that hold 4f electrons in the core."], "values": {"formation_energy_eV_per_atom": -0.666, "energy_above_hull_meV_per_atom": 0, "band_gap_eV": 0.0, "states_at_fermi_level_per_eV_per_atom": 0.25, "unenhanced_sommerfeld_coefficient_mJ_per_K2_per_mol_of_atoms": 0.6, "density_g_per_cm3": 10.66, "volume_Å3_per_atom": 10.24, "magnetic_order_without_4f_moments": "none", "formation_energy_with_spin_orbit_eV_per_atom": -0.654, "band_gap_with_spin_orbit_eV": 0.0, "states_at_fermi_level_with_spin_orbit_per_eV_per_atom": 0.24, "dimensions_of_bonding": 3, "is_polar": false, "nearest_neighbours_Å": {"B–B": 1.74, "Re–B": 2.31, "Ho–B": 2.65}, "neighbours": {"Ho": "14 B at 2.65 to 2.80 Å, 4 Re (2 at 3.02, 1 at 3.08 and 1 at 3.10 Å) and 2 Ho at 3.60 Å", "Re": "10 B at 2.31 to 2.38 Å, 1 Re at 2.55 Å and 4 Ho (2 at 3.02, 1 at 3.08 and 1 at 3.10 Å)", "B1": "3 B (1 at 1.75, 1 at 1.81 and 1 at 1.85 Å), 2 Re at 2.36 Å and 4 Ho (2 at 2.70 and 2 at 2.80 Å)", "B2": "3 B (2 at 1.74 and 1 at 1.75 Å), 4 Re (2 at 2.37 and 2 at 2.38 Å) and 2 Ho at 2.65 Å", "B3": "3 B (1 at 1.74, 1 at 1.78 and 1 at 1.82 Å), 2 Re at 2.35 Å and 4 Ho at 2.75 Å", "B4": "3 B (1 at 1.81, 1 at 1.82 and 1 at 1.85 Å), 2 Re at 2.31 Å and 4 Ho (2 at 2.73 and 2 at 2.79 Å)"}, "lowest_mixture_of_other_formulas": [{"formula": "Ho2ReB6", "space_group": "Pbam", "share_of_atoms": 0.75, "formation_energy_eV_per_atom": -0.723, "structure_is_from": "the Materials Project"}, {"formula": "ReB2", "space_group": "P6_3/mmc", "share_of_atoms": 0.25, "formation_energy_eV_per_atom": -0.459, "structure_is_from": "the Materials Project"}], "energy_above_that_mixture_meV_per_atom": -8}, "structure": {"cell": {"a": 5.943, "b": 11.495, "c": 3.598}, "sites": [["Ho", "4g", 0.1263, 0.1501, 0], ["Re", "4g", 0.1329, 0.4129, 0], ["B", "4h", 0.0227, 0.6923, 0.5], ["B", "4h", 0.114, 0.5475, 0.5], ["B", "4h", 0.1366, 0.9687, 0.5], ["B", "4h", 0.2124, 0.8153, 0.5]], "relaxed_in": "r²SCAN", "before_relaxation": {"source": "a calculated one from the Materials Project", "space_group": "Pbam", "cell": {"a": 5.95, "b": 11.503, "c": 3.603}, "sites": [["Ho", "4g", 0.1266, 0.1501, 0], ["Re", "4g", 0.1333, 0.4125, 0], ["B", "4h", 0.0226, 0.6923, 0.5], ["B", "4h", 0.1141, 0.5475, 0.5], ["B", "4h", 0.1365, 0.9687, 0.5], ["B", "4h", 0.2121, 0.8152, 0.5]]}}, "notes_on_the_results": {"notes": ["The relaxed crystal is itself among the listed phases, one from the Materials Project, and the Materials Project or the COD lists a sample in its space group.", "No lower state came from starting with parallel or opposed spins."]}, "run_times": {"relaxation_and_ground_state": ["The learned potential PET-OMat, first guess at the structure, which DFT may not use (24 atoms): 8 s on 4 vCPUs (AMD EPYC).", "Our DFT code, r²SCAN single point, 3 runs (24 atoms): from 12 s (150 k-points, light settings) to 24 s (144 k-points, light settings) on 4 vCPUs (AMD EPYC), summing to 52 s.", "Our DFT code, r²SCAN single point, 9 runs: from 11 s (24 atoms, 360 k-points) to 35 s (24 atoms, 150 k-points, spin-polarised, light settings) on 16 vCPUs (AMD EPYC), summing to 2.8 min.", "Our DFT code, r²SCAN relaxation (24 atoms, 160 k-points, 5 steps): 14 s on 16 vCPUs (AMD EPYC).", "Our DFT code, r²SCAN single point with band energies (24 atoms, 210 k-points, bands at 179 k-points): 15 s on 16 vCPUs (AMD EPYC)."]}}